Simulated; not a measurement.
{"formula": "Tl2YBiSe4", "space_group": "P2/m", "property": "spin–orbit splittings at the band edges", "method": {"name": "r²SCAN with spin–orbit coupling", "program": "dft", "known_error": "In our tests on 11 semiconductors with no atom heavier than tellurium, r²SCAN's split-off energies were typically 5% under the measured ones (in Carrier and Wei, arXiv:cond-mat/0403409), while its gaps are usually too narrow, and its spin splittings have had only one test against measurement (Sakano et al., arXiv:1205.3005)."}, "notes": ["The bands, and so the gap, were made self-consistent with spin–orbit coupling, with no atom moved.", "The crystal has an inversion, which with time reversal keeps every level twofold, so no band's spins are split.", "Coordinates of k are in the reciprocal axes of the conventional cell.", "The remaining notes are on the crystal's structure and ground state.", "The ground state's two gaps alone don't show whether spin–orbit coupling has inverted the bands.", "Without spin–orbit coupling, the gap in r²SCAN+rVV10 of a compound of Pb, Bi or Po can be far wider than the real one, as it is in PbTe and Bi₂Te₃.", "With spin–orbit coupling a gap in r²SCAN+rVV10 is usually too narrow, unless the bands are inverted, so it needn't be nearer the real one than the gap without."], "caution": "Some of these results are doubtful; see the notes after them.", "values": {"r²SCAN_gap_without_the_coupling_eV": 0.74, "r²SCAN_gap_with_the_coupling_eV": 0.2, "valence_top_at": "zone-boundary point k = (0, 0, 0.5)", "conduction_bottom_at": "zone-boundary point k = (0.5, 0.5, −0.5)", "valence_spin_splitting_meV": 0, "valence_spin_splitting_coefficient_α_eV_Å": 0, "conduction_spin_splitting_meV": 0, "conduction_spin_splitting_coefficient_α_eV_Å": 0}, "structure": {"cell": {"a": 7.294, "b": 4.188, "c": 7.992, "beta": 107.56}, "sites": [["Tl", "1a", 0, 0, 0], ["Tl", "1e", 0.5, 0.5, 0], ["Y", "1f", 0, 0.5, 0.5], ["Bi", "1g", 0.5, 0, 0.5], ["Se", "2m", 0.23, 0, 0.7089], ["Se", "2n", 0.2551, 0.5, 0.2863]], "relaxed_in": "r²SCAN+rVV10", "starting_structure": "a calculated one from the Alexandria database"}, "ground_state": {"method": "r²SCAN+rVV10", "program": "dft", "energy_above_hull_meV_per_atom": 3, "magnetic_order": "none"}, "notes_on_the_results": {"notes": ["In so narrow a gap the coupling may have inverted the bands, which this calculation doesn't check.", "Without the coupling, the conduction edge at the zone-boundary point k = (0.5, 0.5, −0.5) has three levels within 912 meV. With it, the second pair of levels there lies 1.02 eV higher than the first, and the third 1.60 eV higher. The closest fit to one threefold level has a split-off energy of 1.13 eV. That doesn't count as a value, since levels so far apart may be unrelated, and fit by chance.", "Without the coupling, the valence edge isn't a threefold level that lies clear of the other bands, so it gets no split-off energy."]}, "run_times": {"this_property": ["r²SCAN single point, 2 runs (8 atoms): 7 s (36 k-points) and 15 s (168 k-points) on 4 vCPUs.", "r²SCAN single point with band energies, 2 runs (8 atoms, 36 k-points): 12 s (bands at 42 k-points) and 14 s (bands at 109 k-points) on 4 vCPUs (Intel Xeon).", "r²SCAN+SOC single point with band energies (8 atoms, 36 k-points, with a search for the band edges over many further k-points): 13 s on 16 vCPUs (AMD EPYC).", "Together these used 6.7 vCPU-minutes."]}}